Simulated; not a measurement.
{"formula": "InSI", "space_group": "P2_1/c", "property": "spin–orbit splittings at the band edges", "method": {"name": "r²SCAN with spin–orbit coupling", "program": "our DFT code", "known_error": "In our tests on 11 semiconductors with no atom heavier than tellurium, r²SCAN's split-off energies were typically 5% under the measured ones (in Carrier and Wei, arXiv:cond-mat/0403409), while its gaps are usually too narrow, and its spin splittings have had only one test against measurement (Sakano et al., arXiv:1205.3005)."}, "notes": ["The bands, and so the gap, were made self-consistent with spin–orbit coupling, with no atom moved.", "The crystal has an inversion, which with time reversal keeps every level twofold, so no band's spins are split.", "The remaining notes are on the crystal's structure and ground state.", "The gap in r²SCAN+rVV10 is typically 20 to 30% too narrow, by our tests.", "With spin–orbit coupling a gap in r²SCAN+rVV10 is usually too narrow, so it needn't be nearer the real one than the gap without."], "caution": "Some of these results are doubtful; see the notes after them.", "structure": {"cell": {"a": 7.727, "b": 7.28, "c": 7.476, "beta": 114.25}, "sites": [["In", "4e", 0.0756, 0.1686, 0.3688], ["S", "4e", 0.1357, 0.6671, 0.9322], ["I", "4e", 0.3564, 0.1253, 0.146]], "relaxed_in": "r²SCAN+rVV10", "starting_structure": "a calculated one, made by putting other elements into a structure from the Materials Project or the Crystallography Open Database and relaxing it with the learned potential PET-OMat"}, "values": {"r²SCAN_gap_without_the_coupling_eV": 2.41, "r²SCAN_gap_with_the_coupling_eV": 2.19, "valence_top_at": "Γ", "conduction_bottom_at": "Γ", "valence_spin_splitting_meV": 0, "valence_spin_splitting_coefficient_α_eV_Å": 0, "conduction_spin_splitting_meV": 0, "conduction_spin_splitting_coefficient_α_eV_Å": 0}, "ground_state": {"method": "r²SCAN+rVV10", "program": "our DFT code", "energy_above_hull_meV_per_atom": 25, "magnetic_order": "none"}, "repeats": [{"of": "a study of the band edges with spin–orbit coupling", "report": ["VASP calculated the crystal again in r²SCAN with spin–orbit coupling, self-consistently and with no atom moved. VASP's levels were taken at the k-points of our DFT code's edges. The bands without the coupling are our DFT code's.", "Band gap with the coupling: 2.18 eV, direct, at Γ.", "Without the coupling, the valence edge at Γ has three levels within 134 meV. With it, the second pair of levels there lies 93 meV lower than the first, and the third 316 meV lower. The closest fit to one threefold level has a split-off energy of 246 meV. That doesn't count as a value, since without the coupling another level lies only 94 meV beyond them, and may be among those pairs.", "Without the coupling, the conduction edge isn't a threefold level that lies clear of the other bands, so it gets no split-off energy.", "The crystal has an inversion, which with time reversal keeps every level twofold, so no band's spins are split."]}], "notes_on_the_results": {"notes": ["Without the coupling, the valence edge at Γ has three levels within 134 meV. With it, the second pair of levels there lies 94 meV lower than the first, and the third 317 meV lower. The closest fit to one threefold level has a split-off energy of 247 meV. That doesn't count as a value, since without the coupling another level lies only 94 meV beyond them, and may be among those pairs.", "Without the coupling, the conduction edge isn't a threefold level that lies clear of the other bands, so it gets no split-off energy."]}, "run_times": {"this_property": ["Our DFT code, r²SCAN single point (12 atoms, 24 k-points): 10 s on 4 vCPUs (Intel Xeon).", "Our DFT code, r²SCAN single point (12 atoms, 5×5×5 k-mesh): 8 s on 16 vCPUs (Intel Xeon).", "Our DFT code, r²SCAN single point with band energies (12 atoms, 24 k-points, bands at 84 k-points): 14 s on 16 vCPUs (Intel Xeon).", "Our DFT code, r²SCAN single point with band energies, 2 runs (12 atoms, 24 k-points): 14 s (bands at 6 k-points) and 18 s (bands at 10 k-points) on 4 vCPUs (Intel Xeon).", "Our DFT code, r²SCAN+SOC single point with band energies (12 atoms, 24 k-points, with a search for the band edges over many further k-points): 22 s on 16 vCPUs (Intel Xeon).", "Together these used 15 vCPU-minutes."]}}